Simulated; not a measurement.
{"formula": "Li3ErSb2", "space_group": "P-3m1", "property": "Mössbauer parameters", "of": {"nucleus": "121Sb"}, "method": {"name": "r²SCAN", "program": "our DFT code", "known_error": "In our tests its isomer shifts missed 16 measured ones by 0.5 mm/s on average, and its quadrupole couplings missed 83 measured ones of various elements, three of them Sb's, by 10% in the median."}, "notes": ["The parameters are for atoms at rest. Velocities are for the γ ray of 37.13 keV. The coupling is eQVzz, for the ground level's tabulated quadrupole moment Q of −543 mb (Stone, IAEA, INDC(NDS)-0833, 2021).", "The isomer shift is against InSb, from the density at the nucleus by a straight line that is fitted to the measured shifts of 16 sites. In our tests that line put InSb itself at +0.47 mm/s, and not at zero. How well it ranks similar crystals hasn't been tested. Any hyperfine field from the 4f moments of Er is left out.", "Spin–orbit coupling is left out, which can move the gradients at and beside Sb. In our tests it moved some heavy elements' by next to nothing, and Bi's in Bi₂Se₃ by over half.", "The remaining notes are on the crystal's structure and ground state.", "Er is calculated as trivalent, with its 4f electrons held in the core, so their moment and levels are left out. Its PAW file is pslibrary's, regenerated with an added f projector that was set by agreement with VASP.", "The ground state's values with spin–orbit coupling are our DFT code's without it, plus the changes that VASP finds in r²SCAN, since our DFT code can't add it with our PAW files that hold 4f electrons in the core."], "caution": "The crystal's structure or ground state is in some doubt; see the notes after the results.", "values": {"sites": {"Sb": {"isomer_shift_mm_per_s": 1.78, "quadrupole_coupling_mm_per_s": -0.18, "Vzz_1e21_V_per_m2": 0.4, "asymmetry": 0, "Vzz_axis": "along c (towards a neighbouring Li)"}}}, "structure": {"cell": {"a": 4.513, "c": 7.129}, "sites": [["Li", "1a", 0, 0, 0], ["Li", "2d", "1/3", "2/3", 0.1481], ["Er", "1b", 0, 0, 0.5], ["Sb", "2d", "1/3", "2/3", 0.7459]], "relaxed_in": "r²SCAN", "starting_structure": "a calculated one, made by putting other elements into a structure from the Materials Project or the Crystallography Open Database and relaxing it with the learned potential PET-OMat"}, "ground_state": {"method": "r²SCAN", "program": "our DFT code", "energy_above_hull_meV_per_atom": 0, "magnetic_order_without_4f_moments": "none"}, "notes_on_the_results": {"notes": ["By Löwdin's projections, Sb's valence shell holds 1.57 s and 4.47 p electrons, of which the p orbital along the axis of Vzz holds 1.49 electrons, and the two across it 1.49 each on average. These counts move charge from anions to cations, so they compare only between sites with like neighbours, and to about 0.03 electron. In our tests an imbalance of under 0.2 electron followed the gradient poorly. In a few test crystals an s electron was worth about −19 mm/s of shift, and a p electron +1.", "The remaining notes are on the crystal's structure and ground state.", "The ground state's bands, in r²SCAN, touch or overlap only slightly, and that functional can close a real gap."]}, "run_times": {"this_property": ["Our DFT code, r²SCAN single point with electric field gradients (6 atoms, 3,600 k-points): 14 s on 16 vCPUs (Intel Xeon).", "Our DFT code, r²SCAN single point with electric field gradients (6 atoms, 1,728 k-points): 24 s on 4 vCPUs (Intel Xeon).", "Our DFT code, r²SCAN single point (6 atoms, 847 k-points): 15 s on 4 vCPUs (Intel Xeon).", "Together these used 6.3 vCPU-minutes."]}}